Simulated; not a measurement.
{"formula": "K2TaF8", "space_group": "P-1", "property": "magnetic ground state among collinear orders", "method": {"name": "r²SCAN", "program": "dft", "known_error": "On insulators without a U in our tests, it told rightly whether a magnet has a net moment or is an antiferromagnet in 124 of 135, missed measured ordered moments by 0.4 μB on average, and gave an order to 9 of 22 that really have none. Its competing phases and elements may have used any of our builds. Put on one zero, their energies agreed within 0.13 meV per atom in nine of ten, but about one magnetic run in fifty ended in another state."}, "notes": ["The moments are spins alone, and a site's is that within a sphere whose radius is about 0.4 of its atom's shortest bond.", "A label such as F2 counts that element's sites, in the structure's order.", "The values with spin–orbit coupling rest on a further run, with no atom moved and the spins started along c. All the others leave it out.", "Where the moments lie on non-metals, the gap in r²SCAN can be far narrower than a hybrid functional's."], "caution": "Some of these results are doubtful; see the notes after them.", "structure": {"cell": {"a": 4.694, "b": 5.44, "c": 8.542, "alpha": 85.89, "beta": 75.65, "gamma": 85.3}, "sites": [["K", "2i", 0.5625, 0.5439, 0.7186], ["Ta", "1a", 0, 0, 0], ["F", "2i", 0.135, 0.154, 0.1586], ["F", "2i", 0.1201, 0.4439, 0.5777], ["F", "2i", 0.2336, 0.7022, 0.0272], ["F", "2i", 0.319, 0.1145, 0.8334]], "relaxed_in": "r²SCAN", "starting_structure": "a calculated one from the Alexandria database"}, "values": {"magnetic_order": "ferromagnetic", "kind_of_order_is_decided_in_this_method": false, "net_moment_μB_per_formula_unit": 1.0, "magnetisation_T": 0.055, "site_moments_μB": {"F2": 0.48}, "with_spin_orbit": {"sizes_of_spin_moments_μB": {"F": {"from": 0.0, "to": 0.48}}, "net_spin_moment_μB_per_formula_unit": 1.0}, "without_it_on_the_same_k_points": {"sizes_of_spin_moments_μB": {"F": {"from": 0.0, "to": 0.48}}, "net_spin_moment_μB_per_formula_unit": 1.0}}, "ground_state": {"method": "r²SCAN", "program": "dft", "energy_above_hull_meV_per_atom": 82}, "notes_on_the_results": {"notes": ["The lowest orders that were compared lie within 1 meV per magnetic atom of each other, so in this method the crystal would order only below about 10 K, if at all, unless other pairs of spins couple more strongly.", "The crystal's relaxation moved far from the starting structure.", "Started from a learned potential's guess instead, DFT relaxes the crystal into another form, with space group P-1 and 15.34 Å³ per atom, which is 11 meV per atom lower, and which the energy above the hull doesn't count. That form is ferromagnetic, with moments of up to 0.48 μB within atomic spheres.", "The magnetic order is undecided, since the lowest states are too close to rank with confidence. One of them has opposed spins and no net moment, and the values are for another.", "This is the lowest state found from 22 collinear starts. With the full k-points, and relaxed only where that promised a gain, the best other state, in which the share of F2–F2 pairs that are opposed is none at 3.57 Å, all at 5.38 Å and all at 7.08 Å, lies within 0.1 meV per magnetic atom of it. The atoms that count as magnetic here are 1/4 of the F."]}}